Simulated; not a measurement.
{"formula": "La2Al3Ge", "space_group": "P-6m2", "property": "electric field gradients and quadrupole couplings", "method": {"name": "r²SCAN", "program": "dft", "known_error": "In our tests on 74 crystals, 83 quadrupole couplings of various elements lay typically 10% from the measured ones, and within 25% four times in five, though small ones can be far off."}, "notes": ["The gradients are for atoms at rest. Vzz is the tensor's principal value of largest size. A coupling is the size of eQVzz/h, for the isotope's tabulated quadrupole moment Q (Stone, IAEA, INDC(NDS)-0833, 2021). A site's number counts its element's sites in the structure's order."], "caution": "Some of these results are doubtful; see the notes after them.", "structure": {"cell": {"a": 4.37, "c": 8.949}, "sites": [["La", "2g", 0, 0, 0.2505], ["Al", "1c", "1/3", "2/3", 0], ["Al", "1d", "1/3", "2/3", 0.5], ["Al", "1e", "2/3", "1/3", 0], ["Ge", "1f", "2/3", "1/3", 0.5]], "relaxed_in": "r²SCAN", "starting_structure": "a calculated one from the Materials Project"}, "values": {"sites": {"La": {"Vzz_1e21_V_per_m2": 3.24, "asymmetry": 0.0, "isotope": "139La", "quadrupole_coupling_size_MHz": 16.1, "highest_NQR_line_MHz": 3.46}, "Al1": {"Vzz_1e21_V_per_m2": 0.95, "asymmetry": 0.0, "Vzz_axis": "along c", "isotope": "27Al", "quadrupole_coupling_size_MHz": 3.38, "highest_NQR_line_MHz": 1.01}, "Al2": {"Vzz_1e21_V_per_m2": -1.16, "asymmetry": 0.0, "Vzz_axis": "along c", "isotope": "27Al", "quadrupole_coupling_size_MHz": 4.1, "highest_NQR_line_MHz": 1.23}, "Al3": {"Vzz_1e21_V_per_m2": 0.88, "asymmetry": 0.0, "Vzz_axis": "along c", "isotope": "27Al", "quadrupole_coupling_size_MHz": 3.11, "highest_NQR_line_MHz": 0.933}, "Ge": {"Vzz_1e21_V_per_m2": -3.95, "asymmetry": 0.0, "isotope": "73Ge", "quadrupole_coupling_size_MHz": 18.7, "highest_NQR_line_MHz": 3.12}}}, "ground_state": {"method": "r²SCAN", "program": "dft", "energy_above_hull_meV_per_atom": 21, "magnetic_order": "none"}, "notes_on_the_results": {"notes": ["By Löwdin's projections, Al1's p orbital along the axis of Vzz holds 0.84 electrons, and the two across it 0.77 each on average; Al2's p orbital along the axis of Vzz holds 0.86 electrons, and the two across it 0.66 each on average; Al3's p orbital along the axis of Vzz holds 0.84 electrons, and the two across it 0.77 each on average. These counts move charge from anions to cations, so they compare only between sites with like neighbours, and to about 0.03 electron. In our tests such counts followed large changes of a gradient, but not always those of about 10%.", "At La and Ge, a coarser mesh of k-points may change the gradient by up to a quarter, or by 0.04 × 10²¹ V/m² where it is small.", "The remaining notes are on the crystal's structure and ground state.", "Another structure of this formula, one built by analogy with a form of Pr₂Al₃Ge, in space group Pmm2, lies 19 meV per atom below the crystal."]}, "run_times": {"this_property": ["r²SCAN single point with electric field gradients (6 atoms, 3,249 k-points): 9 s on 16 vCPUs (AMD EPYC).", "r²SCAN single point with electric field gradients (6 atoms, 1,575 k-points): 20 s on 4 vCPUs (AMD EPYC).", "r²SCAN single point (6 atoms, 726 k-points): 19 s on 4 vCPUs (AMD EPYC).", "Together these used 5.0 vCPU-minutes."]}}